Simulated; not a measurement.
{"material": "amorphous Co₉₀Hf₁₀", "nominal_atomic_percent": {"Co": 90.0, "Hf": 10.0}, "how_its_cells_were_made": "The learned potential PET-OMat-S 1.0 cooled 4 melts of about 100 atoms (starting temperature 1700 to 1900 K) at 14 to 120 K/ps, with its pressure corrected to DFT's, to 45% of their starting temperature, and then to 300 K in a few ps. VASP, in r²SCAN at one k-point, with collinear spin from a ferromagnetic start, then relaxed each glass's atoms and volume at 0 K. So fast a quench leaves more disorder than a real glass has, and the composition may really crystallise or unmix.", "cell": "Number 2 of 4. One cell's values scatter about the glass's.", "atoms_in_the_cell": {"Co": 90, "Hf": 10}, "structure": {"method": "A learned potential's quench, relaxed in r²SCAN by VASP.", "cubic_cell_side_angstrom": 10.595, "positions_angstrom": {"Co": [[3.52, 7.82, 8.01], [4.43, 1.09, 7.68], [2.69, 3.86, 10.49], [9.63, 8.87, 7.43], [0.49, 6.79, 1.31], [4.13, 5.43, 5.49], [6.12, 7.35, 3.7], [10.36, 9.67, 5.1], [8.07, 6.13, 9.07], [2.09, 2.14, 3.79], [9.52, 4.99, 2.63], [4.01, 0.96, 5.17], [9.81, 10.34, 2.99], [1.71, 3.68, 8.17], [0.39, 3.89, 4.24], [6.17, 3.35, 10.19], [10.24, 7.34, 9.44], [7.56, 10.21, 7.2], [2.98, 10.12, 8.74], [4.94, 7.61, 5.94], [8.07, 1.14, 2.58], [0.12, 9.04, 0.95], [3.67, 9.62, 6.39], [6.53, 1.19, 8.68], [6.94, 7.86, 7.46], [5.97, 0.07, 1.72], [10.47, 2.01, 8.52], [8.17, 8.43, 5.46], [1.84, 8.22, 9.78], [4.25, 8.94, 10.5], [0.08, 7.52, 5.53], [9.35, 5.51, 5.01], [8.73, 7.54, 0.6], [7.06, 6.33, 5.62], [4.21, 3.24, 6.65], [0.4, 3.41, 10.33], [8.54, 3.3, 1.43], [8.33, 9.81, 1.1], [8.3, 2.01, 7.04], [8.12, 4.51, 6.93], [6.08, 7.5, 9.84], [1.42, 5.7, 9.88], [1.2, 8.47, 3.36], [0.91, 6.21, 3.62], [4.4, 3.07, 4.31], [3.46, 3.46, 2.08], [9.97, 0.47, 6.86], [7.36, 1.41, 0.3], [6.55, 8.36, 1.48], [6.18, 1.66, 6.03], [5.0, 5.2, 3.1], [6.03, 0.95, 3.89], [0.96, 5.4, 6.05], [10.44, 2.39, 2.59], [0.06, 1.41, 4.75], [6.5, 9.92, 10.12], [8.73, 0.35, 9.07], [1.92, 2.02, 1.28], [4.71, 7.07, 1.52], [4.72, 4.79, 0.52], [2.52, 8.16, 1.46], [7.26, 9.55, 3.42], [6.19, 4.14, 5.39], [8.23, 8.64, 9.25], [3.88, 1.12, 2.63], [10.32, 3.27, 6.52], [1.42, 0.11, 2.58], [2.02, 1.64, 9.53], [10.31, 4.99, 8.32], [2.61, 4.67, 3.79], [2.74, 5.78, 1.6], [0.49, 10.13, 9.07], [2.45, 7.63, 5.54], [9.17, 6.64, 7.07], [5.32, 9.46, 8.14], [1.14, 6.99, 7.73], [7.35, 5.15, 3.51], [4.18, 3.3, 8.89], [3.65, 6.53, 9.96], [1.0, 4.33, 1.79], [2.19, 3.52, 5.74], [6.0, 9.71, 5.55], [1.38, 9.2, 7.07], [8.26, 0.33, 5.05], [9.72, 5.31, 0.19], [2.22, 10.33, 0.45], [3.43, 6.89, 3.61], [6.32, 3.25, 7.72], [2.99, 5.49, 7.57], [2.06, 10.23, 4.77]], "Hf": [[8.47, 3.38, 9.35], [7.12, 5.64, 1.0], [8.42, 2.94, 4.48], [1.87, 1.25, 6.87], [4.45, 1.26, 10.54], [5.58, 5.58, 8.13], [6.08, 2.93, 2.23], [9.08, 7.64, 3.13], [4.22, 9.28, 3.36], [10.16, 1.03, 0.49]]}}, "density": {"method": "The volume that VASP's r²SCAN gave after the learned potential's quench.", "known_error": "Against 31 measured amorphous metals it was 3% high on average, and its root-mean-square error in a change was 9%.", "g_per_cm3": 9.9}}